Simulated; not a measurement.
{"material": "amorphous SiO₂/largely crystalline HfO₂ with an oxide layer of 75% Na and 25% Sn", "family": "dipole layers between amorphous silica and largely crystalline hafnia", "design": {"dopant": "Sn", "codopant": "Na", "share": 75}, "added_cations_1e14_per_cm2": {"Na": 5.44, "Sn": 1.81}, "method": "Learned potentials made this structure. NEP89 quenched the two films, and PET-MAD relaxed them, and then, with every mass set to 25 u, melted the middle of the stack at 5000 K, held it at 3200 K for 4.5 ps, cooled it to 1400 K in 9 ps and then to 100 K, and relaxed it. r²SCAN at 500 eV (PAW, Γ point, dipole correction) then relaxed it for up to 12 steps, towards 0.12 eV/Å. Atoms tagged 0 stayed where the potentials put them, and those tagged 2 moved as one body. The undoped stacks' and crystalline oxides' values were calculated beforehand in the DFT code, with the same PAW files. A threshold shift is the vacuum step of a blank, which is the same stack with a layer of HfO₂, less this stack's.", "check_against_measurements": "This method missed its check: for six elements, differences between mean shifts were 0.32 V off, where 0.25 was allowed and predicting no change gives 0.44. That supports a large change's direction, and not its size. The other quantities are unchecked. No measured shift was compared for Na. No measured shift was compared for Sn.", "limits": "There is no silicon channel, gate metal or fixed charge, and the layer was put at the interface by hand. The potentials have no explicit long-range electrostatics. PET-MAD's energies favour large dipoles more than r²SCAN's do, so it probably exaggerates differences between layers. The slab's free faces can set its gap. The melt's height is fixed by an assumed volume for each oxide, which the added thickness mostly repeats.", "note": "This is one small glass. Its step scatters from glass to glass by 0.6 to 1.2 V, depending on the layer, so only the mean of many is a prediction. A state's shares are as the DFT code divides it among the atoms, and another division would give other shares.", "zero_of_the_shifts": "The blank only adds HfO₂ to HfO₂, which should shift nothing, yet its vacuum step lies 0.26 ± 0.05 V from that of the stack with no layer, for an unknown cause. So the zero of these shifts is unsure by about that much, and those from the blank were mostly more negative than the measured ones.", "threshold_shift_of_all_cells_V": {"mean": -1.238, "standard_error": 0.077, "cells": 121, "mean_from_the_stack_with_no_layer": -0.966}, "r2SCAN": {"vacuum_step_hafnia_less_silica_eV": -0.898, "slab_gap_eV": 3.087, "highest_filled_state_shares": {"O": 0.94, "Si": 0.05, "Hf": 0.0, "Na": 0.01, "Sn": 0.0}, "lowest_empty_state_shares": {"O": 0.55, "Si": 0.03, "Hf": 0.09, "Na": 0.05, "Sn": 0.27}, "threshold_shift_V": -0.964, "largest_force_left_eV_per_angstrom": 0.182, "dopants": {"Na": {"effective_coordination_number": 3.88, "oxygen_bond_angstrom": 2.414, "share_of_its_oxygens_on_Si": 0.33, "share_of_its_oxygens_on_Hf": 0.71}, "Sn": {"effective_coordination_number": 4.76, "oxygen_bond_angstrom": 2.027, "share_of_its_oxygens_on_Si": 0.5, "share_of_its_oxygens_on_Hf": 0.6}}, "Si_O_Si_bridges": 42, "oxygens_on_one_Si": 12, "O_O_bonds": 0}, "structure_from_the_learned_potentials": {"cell_angstrom": [10.5, 10.5, 28.0], "elements": "O O O O Si O Si O O O O O Si O O Si Si Si O Si Si O O O Si O Si O O Si O O O Si O O O O O Si Si O O Si O O O O O Si Si O O O O O O Si Si O Si O O O Si Si O O Si O O Si O Hf Hf O O O O O O O O O O O O Hf O O Hf Hf O O O Hf Hf O O Hf O Hf Hf O Hf Hf Hf Hf O O Hf O Hf O O O O O O O O O O Hf O O O O Hf Hf Hf Hf O O O O Hf O Hf O O Hf O O Na Sn O O Na Na Na O Na O Sn O Na O O", "tags": "010011110010000101000110111100010010000011101100100010111111000110101101212112222211122112221222111211121121112222121111211121222112122222212111111111111111111", "positions_angstrom": [[7.958, 3.794, 7.436], [6.172, 8.623, 9.857], [5.118, 6.359, 5.136], [9.864, 5.05, 5.885], [2.9, 9.686, 9.31], [0.985, 2.879, 9.718], [4.426, 4.509, 9.816], [10.493, 8.387, 14.975], [9.252, 0.925, 7.587], [0.346, 1.408, 5.454], [8.272, 5.388, 12.898], [6.62, 9.999, 7.45], [1.799, 3.466, 8.398], [5.679, 4.941, 7.224], [5.818, 0.955, 5.277], [0.938, 7.512, 11.594], [1.825, 1.175, 6.132], [6.106, 8.667, 11.529], [1.164, 7.209, 6.342], [4.845, 2.131, 5.827], [5.746, 4.946, 5.592], [5.872, 3.771, 9.44], [2.396, 5.715, 14.348], [1.703, 10.051, 6.137], [0.952, 1.327, 10.317], [7.373, 7.785, 12.114], [8.6, 5.074, 14.454], [8.488, 6.506, 10.216], [5.318, 7.782, 7.465], [0.31, 5.913, 6.916], [3.46, 8.271, 5.791], [4.205, 4.044, 11.378], [8.858, 8.914, 8.616], [5.643, 9.071, 8.399], [3.156, 8.632, 10.455], [2.117, 8.838, 8.216], [7.311, 4.863, 5.127], [4.976, 3.59, 5.075], [1.847, 2.175, 7.42], [2.095, 8.552, 6.617], [9.415, 7.482, 9.238], [1.233, 8.966, 12.248], [5.984, 3.153, 13.108], [9.296, 1.217, 5.958], [0.105, 6.596, 12.598], [3.291, 3.818, 8.911], [4.357, 10.012, 8.717], [9.771, 6.56, 7.942], [6.059, 10.09, 12.19], [6.4, 3.652, 7.908], [5.002, 7.804, 5.865], [8.697, 2.614, 5.381], [0.253, 7.721, 10.144], [8.28, 0.032, 5.408], [0.874, 1.476, 11.938], [4.266, 7.09, 15.63], [4.235, 6.127, 9.782], [8.9, 0.087, 8.958], [3.953, 5.758, 14.784], [2.317, 6.576, 11.496], [6.719, 10.214, 5.812], [3.318, 1.574, 5.554], [5.481, 2.404, 7.337], [10.155, 4.587, 14.535], [5.434, 4.497, 12.386], [8.514, 4.124, 5.939], [2.346, 0.588, 9.867], [6.064, 8.851, 5.188], [7.717, 6.272, 11.645], [8.75, 6.479, 15.292], [1.253, 4.799, 7.649], [3.702, 7.193, 10.903], [6.342, 2.423, 21.101], [7.052, 9.605, 18.35], [7.806, 2.421, 22.494], [5.989, 2.701, 17.228], [8.084, 4.051, 18.82], [1.088, 5.924, 21.104], [1.089, 9.428, 21.101], [1.091, 2.427, 21.111], [9.064, 9.437, 20.903], [3.853, 7.677, 22.86], [5.5, 0.777, 19.122], [8.037, 0.818, 18.5], [0.876, 6.602, 16.612], [6.659, 4.169, 22.923], [3.816, 9.438, 20.904], [9.984, 0.196, 15.993], [3.294, 2.74, 17.701], [3.851, 4.175, 22.87], [5.229, 7.672, 21.394], [7.811, 5.92, 22.492], [6.033, 5.866, 17.608], [1.414, 7.676, 22.913], [9.067, 2.424, 20.911], [5.223, 0.674, 21.393], [4.565, 4.34, 17.77], [0.044, 1.905, 16.902], [9.421, 5.987, 17.978], [10.473, 0.676, 21.396], [0.533, 0.708, 19.374], [4.588, 7.519, 17.652], [1.501, 9.442, 18.923], [6.664, 7.671, 22.919], [1.176, 5.993, 18.466], [4.473, 0.97, 17.373], [7.811, 9.425, 22.49], [1.372, 2.176, 18.331], [8.139, 7.942, 18.48], [9.24, 0.444, 14.031], [2.561, 5.924, 22.49], [6.338, 9.423, 21.104], [2.56, 2.425, 22.498], [9.099, 4.175, 22.867], [0.796, 4.058, 18.928], [1.407, 0.674, 22.922], [8.232, 9.515, 16.484], [2.609, 0.385, 17.854], [0.234, 9.36, 17.362], [5.506, 3.957, 19.412], [9.098, 0.673, 22.868], [5.707, 7.83, 19.28], [3.208, 5.741, 18.059], [7.6, 5.987, 18.967], [6.656, 0.674, 22.919], [5.084, 1.208, 15.385], [3.849, 0.676, 22.866], [1.41, 4.178, 22.925], [10.476, 7.676, 21.391], [7.056, 2.433, 19.058], [9.445, 7.737, 16.836], [10.475, 4.173, 21.399], [4.47, 4.381, 15.625], [9.066, 5.926, 20.907], [9.103, 7.678, 22.86], [3.818, 5.921, 20.907], [2.56, 9.428, 22.488], [3.816, 2.428, 20.912], [5.223, 4.17, 21.398], [1.291, 0.26, 14.982], [6.34, 5.919, 21.108], [0.506, 6.458, 14.581], [2.842, 8.261, 18.079], [7.653, 3.986, 15.206], [6.382, 9.765, 14.638], [0.498, 10.472, 13.23], [4.879, 5.54, 13.472], [4.859, 7.649, 11.912], [9.414, 3.908, 16.959], [1.502, 4.358, 12.36], [5.583, 1.165, 10.132], [10.291, 0.337, 9.835], [7.855, 0.934, 12.079], [0.514, 7.669, 19.348], [5.919, 2.983, 15.125], [5.37, 9.472, 17.132], [2.198, 8.863, 15.863], [6.406, 5.329, 11.383], [7.719, 0.679, 9.816]]}, "structure_after_r2SCAN": {"cell_angstrom": [10.5, 10.5, 28.0], "elements": "O O O O Si O Si O O O O O Si O O Si Si Si O Si Si O O O Si O Si O O Si O O O Si O O O O O Si Si O O Si O O O O O Si Si O O O O O O Si Si O Si O O O Si Si O O Si O O Si O Hf Hf O O O O O O O O O O O O Hf O O Hf Hf O O O Hf Hf O O Hf O Hf Hf O Hf Hf Hf Hf O O Hf O Hf O O O O O O O O O O Hf O O O O Hf Hf Hf Hf O O O O Hf O Hf O O Hf O O Na Sn O O Na Na Na O Na O Sn O Na O O", "tags": "010011110010000101000110111100010010000011101100100010111111000110101101212112222211122112221222111211121121112222121111211121222112122222212111111111111111111", "positions_angstrom": [[7.958, 3.794, 7.436], [6.194, 8.631, 9.851], [5.118, 6.359, 5.136], [9.864, 5.05, 5.885], [2.902, 9.69, 9.315], [0.987, 2.84, 9.723], [4.444, 4.492, 9.849], [10.913, 8.549, 14.712], [9.252, 0.925, 7.587], [0.346, 1.408, 5.454], [8.441, 5.458, 12.86], [6.62, 9.999, 7.45], [1.799, 3.466, 8.398], [5.679, 4.941, 7.224], [5.818, 0.955, 5.277], [1.005, 7.613, 11.534], [1.825, 1.175, 6.132], [6.167, 8.69, 11.522], [1.164, 7.209, 6.342], [4.845, 2.131, 5.827], [5.746, 4.946, 5.592], [5.879, 3.759, 9.432], [2.775, 5.86, 14.353], [1.703, 10.051, 6.137], [0.934, 1.285, 10.36], [7.446, 7.823, 12.101], [8.91, 5.229, 14.383], [8.596, 6.558, 10.209], [5.318, 7.782, 7.465], [0.31, 5.913, 6.916], [3.46, 8.271, 5.791], [4.364, 4.034, 11.422], [8.858, 8.914, 8.616], [5.643, 9.071, 8.399], [3.223, 8.631, 10.432], [2.117, 8.838, 8.216], [7.311, 4.863, 5.127], [4.976, 3.59, 5.075], [1.847, 2.175, 7.42], [2.095, 8.552, 6.617], [9.484, 7.516, 9.218], [1.245, 9.13, 12.076], [6.271, 3.196, 13.051], [9.296, 1.217, 5.958], [0.137, 6.778, 12.577], [3.277, 3.827, 8.963], [4.357, 10.012, 8.717], [9.771, 6.56, 7.942], [6.152, 10.125, 12.167], [6.4, 3.652, 7.908], [5.002, 7.804, 5.865], [8.697, 2.614, 5.381], [0.361, 7.729, 10.055], [8.28, 0.032, 5.408], [0.735, 1.407, 11.976], [4.724, 7.242, 15.525], [4.273, 6.111, 9.831], [8.913, 0.081, 8.956], [4.339, 5.896, 14.732], [2.372, 6.658, 11.559], [6.719, 10.214, 5.812], [3.318, 1.574, 5.554], [5.481, 2.404, 7.337], [10.468, 4.71, 14.405], [5.655, 4.514, 12.325], [8.514, 4.124, 5.939], [2.352, 0.578, 9.907], [6.064, 8.851, 5.188], [7.841, 6.326, 11.621], [9.115, 6.629, 15.207], [1.253, 4.799, 7.649], [3.757, 7.208, 10.93], [6.886, 2.638, 20.973], [7.443, 9.765, 18.203], [8.35, 2.636, 22.365], [6.406, 2.89, 17.143], [8.581, 4.24, 18.656], [1.632, 6.139, 20.976], [1.633, 9.643, 20.972], [1.635, 2.642, 20.982], [9.608, 9.652, 20.775], [4.397, 7.892, 22.732], [6.087, 0.951, 19.013], [8.54, 1.064, 17.991], [1.225, 6.84, 16.464], [7.203, 4.384, 22.795], [4.36, 9.653, 20.776], [10.078, 0.616, 16.188], [3.764, 2.94, 17.739], [4.395, 4.39, 22.742], [5.773, 7.887, 21.266], [8.355, 6.136, 22.364], [6.456, 6.092, 17.509], [1.958, 7.891, 22.785], [9.611, 2.64, 20.783], [5.767, 0.889, 21.265], [5.02, 4.553, 17.71], [0.488, 2.285, 16.934], [9.846, 6.213, 17.882], [11.017, 0.892, 21.267], [0.932, 0.924, 19.244], [4.959, 7.724, 17.526], [1.862, 9.668, 18.756], [7.208, 7.887, 22.791], [1.611, 6.254, 18.323], [4.897, 1.167, 17.323], [8.355, 9.64, 22.362], [1.825, 2.452, 18.331], [8.561, 8.129, 18.444], [9.223, 0.566, 14.208], [3.105, 6.139, 22.362], [6.882, 9.638, 20.976], [3.104, 2.64, 22.37], [9.643, 4.391, 22.739], [1.264, 4.342, 18.898], [1.951, 0.889, 22.794], [8.496, 9.558, 16.393], [3.024, 0.583, 17.754], [0.511, 9.615, 17.23], [6.091, 4.197, 19.29], [9.642, 0.888, 22.74], [6.105, 8.068, 19.142], [3.635, 5.94, 17.944], [8.021, 6.164, 18.87], [7.2, 0.889, 22.791], [5.412, 1.389, 15.354], [4.393, 0.892, 22.738], [1.954, 4.393, 22.796], [11.02, 7.892, 21.263], [7.584, 2.627, 18.889], [9.803, 7.927, 16.719], [11.019, 4.388, 21.271], [4.844, 4.53, 15.597], [9.61, 6.142, 20.779], [9.647, 7.893, 22.732], [4.362, 6.137, 20.779], [3.104, 9.644, 22.36], [4.36, 2.644, 20.784], [5.767, 4.385, 21.27], [1.273, 0.602, 14.993], [6.884, 6.135, 20.98], [0.893, 6.564, 14.433], [3.169, 8.435, 17.898], [8.013, 4.117, 15.164], [6.795, 9.888, 14.56], [0.428, 10.315, 13.41], [5.236, 5.601, 13.423], [4.917, 7.69, 11.927], [9.904, 4.212, 16.83], [1.045, 3.625, 12.629], [5.605, 1.094, 10.273], [10.323, 0.293, 9.782], [7.981, 1.029, 12.071], [0.924, 7.898, 19.213], [6.278, 3.14, 15.06], [5.732, 9.666, 17.04], [2.473, 9.272, 15.736], [6.59, 5.337, 11.291], [7.746, 0.684, 9.821]]}, "run_times": ["melt and quench of 2 cells with the learned potential PET-MAD, 64 runs (159 atoms): 3,221 to 5,228 s each on 4 vCPUs (AMD EPYC, Intel Xeon).", "r²SCAN relaxation, 124 runs (159 atoms): 97 to 925 s each on 16 vCPUs (AMD EPYC, Intel Xeon).", "HSE06 single point, 4 runs (159 atoms): 355 to 766 s each on 16 vCPUs (AMD EPYC, Intel Xeon)."]}